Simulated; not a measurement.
{"formula": "HfNF", "space_group": "P2_1/c", "property": "infrared spectrum", "method": {"name": "r²SCAN, from the harmonic vibrations at Γ and the Born charges", "program": "dft", "known_error": "In our tests of r²SCAN on 200 measured infrared and Raman lines of 41 crystals, half of the frequencies were within 1.6% and nine in ten within 7%, soft ones worst, but no intensity was compared with a measurement."}, "notes": ["By symmetry, the optical modes are 9Ag + 9Bg, seen in Raman spectra alone; and 8Au + 7Bu, seen in infrared spectra alone.", "Only a few kinds of bond are examined in naming a mode's motion, so it may also stretch others.", "The lines are at their harmonic, transverse frequencies. Stability away from Γ wasn't calculated. Intensities are areas, averaged over directions and for a mole of the formula as it's written. A relative one has the largest as 100, and is null where symmetry forbids the line. Brackets give the direction of the field that is absorbed. Only the main shares of the kinetic energy are given.", "The values leave out spin–orbit coupling.", "The remaining notes are on the crystal's structure and ground state.", "The gap in r²SCAN is typically 20 to 30% too narrow, by our tests."], "caution": "Some of these results are doubtful; see the notes after them.", "structure": {"cell": {"a": 5.315, "b": 5.29, "c": 5.367, "beta": 99.92}, "sites": [["Hf", "4e", 0.1781, 0.0198, 0.2843], ["N", "4e", 0.0378, 0.747, 0.5086], ["F", "4e", 0.4518, 0.1658, 0.6632]], "relaxed_in": "r²SCAN", "starting_structure": "a calculated one, made by putting other elements into a structure from the Materials Project or the Crystallography Open Database and relaxing it with the learned potential PET-OMat"}, "values": {"infrared_active_lines": 15, "strongest_line_cm-1": 493, "its_intensity_km_per_mol": 1010, "total_intensity_km_per_mol": 3652, "highest_polar_longitudinal_frequency_cm-1": 854, "lines": [{"frequency_cm-1": 103, "symmetry": "Ag", "relative_intensity": null, "raman_active": true, "kinetic_energy": "F 69%, Hf 30%"}, {"frequency_cm-1": 112, "symmetry": "Bu (⊥ b)", "relative_intensity": 8, "raman_active": false, "kinetic_energy": "F 90%", "motion": "stretches Hf–F"}, {"frequency_cm-1": 116, "symmetry": "Au (∥ b)", "relative_intensity": 12, "raman_active": false, "kinetic_energy": "F 66%, Hf 33%", "motion": "stretches Hf–F"}, {"frequency_cm-1": 120, "symmetry": "Ag", "relative_intensity": null, "raman_active": true, "kinetic_energy": "Hf 67%, F 32%"}, {"frequency_cm-1": 132, "symmetry": "Ag", "relative_intensity": null, "raman_active": true, "kinetic_energy": "Hf 97%"}, {"frequency_cm-1": 139, "symmetry": "Au (∥ b)", "relative_intensity": 0, "raman_active": false, "kinetic_energy": "Hf 86%"}, {"frequency_cm-1": 143, "symmetry": "Bg", "relative_intensity": null, "raman_active": true, "kinetic_energy": "Hf 99%"}, {"frequency_cm-1": 172, "symmetry": "Bg", "relative_intensity": null, "raman_active": true, "kinetic_energy": "Hf 97%"}, {"frequency_cm-1": 176, "symmetry": "Au (∥ b)", "relative_intensity": 0, "raman_active": false, "kinetic_energy": "Hf 78%, F 21%"}, {"frequency_cm-1": 223, "symmetry": "Bg", "relative_intensity": null, "raman_active": true, "kinetic_energy": "Hf 52%, F 48%"}, {"frequency_cm-1": 226, "symmetry": "Bu (⊥ b)", "relative_intensity": 2, "raman_active": false, "kinetic_energy": "F 59%, Hf 40%"}, {"frequency_cm-1": 234, "symmetry": "Ag", "relative_intensity": null, "raman_active": true, "kinetic_energy": "Hf 95%"}, {"frequency_cm-1": 242, "symmetry": "Au (∥ b)", "relative_intensity": 4, "raman_active": false, "kinetic_energy": "F 91%", "motion": "stretches Hf–F"}, {"frequency_cm-1": 247, "symmetry": "Bg", "relative_intensity": null, "raman_active": true, "kinetic_energy": "F 62%, Hf 38%"}, {"frequency_cm-1": 249, "symmetry": "Ag", "relative_intensity": null, "raman_active": true, "kinetic_energy": "F 90%", "motion": "stretches Hf–F"}, {"frequency_cm-1": 268, "symmetry": "Bu (⊥ b)", "relative_intensity": 5, "raman_active": false, "kinetic_energy": "Hf 56%, F 43%"}, {"frequency_cm-1": 320, "symmetry": "Bg", "relative_intensity": null, "raman_active": true, "kinetic_energy": "F 88%", "motion": "stretches Hf–F"}, {"frequency_cm-1": 322, "symmetry": "Ag", "relative_intensity": null, "raman_active": true, "kinetic_energy": "F 65%, N 30%", "motion": "stretches Hf–F"}, {"frequency_cm-1": 329, "symmetry": "Au (∥ b)", "relative_intensity": 6, "raman_active": false, "kinetic_energy": "F 67%, N 29%", "motion": "stretches Hf–F"}, {"frequency_cm-1": 369, "symmetry": "Bu (⊥ b)", "relative_intensity": 34, "raman_active": false, "kinetic_energy": "F 79%, Hf 15%", "motion": "stretches Hf–F"}, {"frequency_cm-1": 376, "symmetry": "Bg", "relative_intensity": null, "raman_active": true, "kinetic_energy": "F 80%, N 19%", "motion": "stretches Hf–F"}, {"frequency_cm-1": 416, "symmetry": "Au (∥ b)", "relative_intensity": 90, "raman_active": false, "kinetic_energy": "N 87%", "motion": "stretches Hf–N"}, {"frequency_cm-1": 428, "symmetry": "Bu (⊥ b)", "relative_intensity": 41, "raman_active": false, "kinetic_energy": "N 96%", "motion": "stretches Hf–N"}, {"frequency_cm-1": 447, "symmetry": "Ag", "relative_intensity": null, "raman_active": true, "kinetic_energy": "N 82%, F 17%", "motion": "stretches Hf–N"}, {"frequency_cm-1": 465, "symmetry": "Au (∥ b)", "relative_intensity": 47, "raman_active": false, "kinetic_energy": "N 75%, F 23%", "motion": "stretches Hf–N"}, {"frequency_cm-1": 478, "symmetry": "Ag", "relative_intensity": null, "raman_active": true, "kinetic_energy": "N 80%, F 20%", "motion": "stretches Hf–N"}, {"frequency_cm-1": 493, "symmetry": "Bu (⊥ b)", "relative_intensity": 100, "raman_active": false, "kinetic_energy": "N 95%", "motion": "stretches Hf–N"}, {"frequency_cm-1": 494, "symmetry": "Bg", "relative_intensity": null, "raman_active": true, "kinetic_energy": "N 82%, F 18%", "motion": "stretches Hf–N"}, {"frequency_cm-1": 641, "symmetry": "Bu (⊥ b)", "relative_intensity": 6, "raman_active": false, "kinetic_energy": "N 88%", "motion": "stretches Hf–N"}, {"frequency_cm-1": 702, "symmetry": "Bg", "relative_intensity": null, "raman_active": true, "kinetic_energy": "N 99%", "motion": "stretches Hf–N"}, {"frequency_cm-1": 725, "symmetry": "Ag", "relative_intensity": null, "raman_active": true, "kinetic_energy": "N 99%", "motion": "stretches Hf–N"}, {"frequency_cm-1": 838, "symmetry": "Au (∥ b)", "relative_intensity": 4, "raman_active": false, "kinetic_energy": "N 99%", "motion": "stretches Hf–N"}, {"frequency_cm-1": 839, "symmetry": "Bg", "relative_intensity": null, "raman_active": true, "kinetic_energy": "N 99%", "motion": "stretches Hf–N"}]}, "ground_state": {"method": "r²SCAN", "program": "dft", "energy_above_hull_meV_per_atom": 0, "magnetic_order": "none"}, "notes_on_the_results": {"notes": ["The second strongest line, at 416 cm⁻¹, is 90% as strong as the strongest, so a small error could make them change places.", "The Born charges, as means over directions and each element's atoms, are 4.86 for Hf, −3.39 for N and −1.47 for F. A line's dipole needn't follow from the mean Born charges, since their principal values run from 3.46 to 5.78 for Hf, from −4.74 to −1.39 for N and from −2.34 to −0.67 for F."]}, "run_times": {"this_property": ["r²SCAN DFPT Γ-point phonons, permittivity and Born charges with their ground state (12 atoms, 72 k-points, further k-points of its own for the field's response): 36 s on 16 vCPUs (AMD EPYC)."]}}